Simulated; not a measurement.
{"formula": "Y2Cu2Sn3", "space_group": "Cmcm", "property": "Bader charges", "method": {"name": "r²SCAN, with Bader's analysis of the density", "program": "our DFT code", "known_error": "In our tests on over 100 crystals, our DFT code's and VASP's mean charges of an element differed by 0.01 e in the median, and by about 0.3 e at most, in perchlorates, where our DFT code's match a calculation with all the electrons."}, "notes": ["Sites are numbered by element in the order of the structure's list, and are given only where an element's atoms differ by 0.05 e or more.", "A Bader charge is not an oxidation state: in a salt it's usually smaller, and in an alloy it also counts how the atoms share the space.", "Our own script averages the atoms' charges, and gives any maximum of the density on a bond between two like atoms of a non-metal or metalloid to those atoms.", "Electrons between the atoms, as in an electride, count as an atom's unless the density has a maximum there.", "The values leave out spin–orbit coupling.", "The remaining notes are on the crystal's structure and ground state.", "r²SCAN puts grey tin, the reference for Sn, about 0.1 eV per atom too far below white tin, the metal (against the real difference in Mehl et al., arXiv:2010.07168). So a metal's formation energy can be about 0.1 eV too high for each Sn atom, as our fit to measured intermetallics also finds, with a wide scatter. That changes its energy above the hull only where elemental Sn is a competing phase."], "values": {"mean_charges_e": {"Y": 1.59, "Cu": -0.35, "Sn": -0.82}, "charges_of_unlike_sites_e": {"Y1": 1.55, "Y2": 1.63, "Sn1": -0.4, "Sn2": -1.03}, "mean_basin_volumes_Å3": {"Y": 17.1, "Cu": 16.1, "Sn": 29.1}}, "structure": {"cell": {"a": 4.502, "b": 19.343, "c": 7.05}, "sites": [["Y", "4c", 0, 0.0407, 0.25], ["Y", "4c", 0, 0.8395, 0.25], ["Cu", "8f", 0, 0.2966, 0.5549], ["Sn", "4c", 0, 0.2143, 0.25], ["Sn", "8f", 0, 0.4272, 0.0451]], "relaxed_in": "r²SCAN", "starting_structure": "a guess, made by putting other elements into a known structure and scaling its cell"}, "ground_state": {"method": "r²SCAN", "program": "our DFT code", "energy_above_hull_meV_per_atom": 46, "magnetic_order": "none"}, "run_times": {"this_property": ["Our DFT code, r²SCAN single point with Bader charges (14 atoms, 360 k-points): 20 s on 16 vCPUs (AMD EPYC)."]}}